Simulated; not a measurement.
{"formula": "CuSbSe2", "space_group": "Pm", "property": "electric field gradients and quadrupole couplings", "method": {"name": "r²SCAN+rVV10", "program": "dft", "known_error": "In our tests on 74 crystals, 83 quadrupole couplings of various elements lay typically 10% from the measured ones, and within 25% four times in five, though small ones can be far off."}, "notes": ["The gradients are for atoms at rest. Vzz is the tensor's principal value of largest size. A coupling is the size of eQVzz/h, for the isotope's tabulated quadrupole moment Q (Stone, IAEA, INDC(NDS)-0833, 2021). A site's number counts its element's sites in the structure's order.", "Spin–orbit coupling is left out, which can move the gradients at and beside Sb. In our tests it moved some heavy elements' by next to nothing, and Bi's in Bi₂Se₃ by over half.", "The remaining notes are on the crystal's structure and ground state.", "r²SCAN+rVV10 puts Cu's and Ag's filled d levels too high, so such a compound's gap is typically 0.6 to 1.1 eV too narrow, and can close."], "caution": "Some of these results are doubtful; see the notes after them.", "values": {"sites": {"Cu": {"Vzz_1e21_V_per_m2": 8.13, "asymmetry": 0.29, "Vzz_axis": "at 81° to its shortest bond (to Se)", "isotope": "63Cu", "quadrupole_coupling_size_MHz": 43.2, "highest_NQR_line_MHz": 21.9}, "Sb": {"Vzz_1e21_V_per_m2": -20.8, "asymmetry": 0.25, "isotope": "121Sb", "quadrupole_coupling_size_MHz": 272, "highest_NQR_line_MHz": 80.8}, "Se1": {"Vzz_1e21_V_per_m2": -25.8, "asymmetry": 0.26}, "Se2": {"Vzz_1e21_V_per_m2": 27.3, "asymmetry": 0.49}}}, "structure": {"cell": {"a": 4.221, "b": 4.059, "c": 5.933, "beta": 99.76}, "sites": [["Cu", "1a", 0, 0, 0], ["Sb", "1b", 0.3114, 0.5, 0.5422], ["Se", "1a", 0.7413, 0, 0.6155], ["Se", "1b", 0.2593, 0.5, 0.1094]], "relaxed_in": "r²SCAN+rVV10", "starting_structure": "a calculated one from the Alexandria database"}, "ground_state": {"method": "r²SCAN+rVV10", "program": "dft", "energy_above_hull_meV_per_atom": 90, "magnetic_order": "none"}, "notes_on_the_results": {"notes": ["By Löwdin's projections, Cu's d orbitals hold 9.80 electrons, and dxy + dx²−y² − (dxz + dyz)/2 − dz² is −0.05, with z along the axis of Vzz. These counts move charge from anions to cations, so they compare only between sites with like neighbours, and to about 0.03 electron. A positive imbalance makes Vzz more positive, but uneven p orbitals, which aren't counted, often outweigh it.", "At Sb, Se1 and Se2, a coarser mesh of k-points may change the gradient by up to a quarter, or by 0.04 × 10²¹ V/m² where it is small.", "The remaining notes are on the crystal's structure and ground state.", "The crystal lies 90 meV per atom above another structure of this formula, one from the Materials Project in space group Pnma."]}, "run_times": {"this_property": ["r²SCAN+rVV10 single point with electric field gradients, 2 runs (4 atoms): 41 s (3,952 k-points) and 90 s (10,080 k-points) on 16 vCPUs (AMD EPYC).", "r²SCAN+rVV10 single point (4 atoms, 2,160 k-points): 33 s on 16 vCPUs (AMD EPYC).", "Together these used 44 vCPU-minutes."]}}